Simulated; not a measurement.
{"formula": "Ta5Mn4Fe", "space_group": "P4/mmm", "property": "magnetic ground state among collinear orders", "method": {"name": "r²SCAN", "program": "dft", "known_error": "On metals of V to Ni other than oxides and halides in our tests, it told rightly whether a magnet has a net moment or is an antiferromagnet in 82 of 96, made strong magnets' net moments 14% too large on average, and gave moments to 13 of 22 that have no magnetic order. Its competing phases and elements may have used any of our builds. Put on one zero, their energies agreed within 0.13 meV per atom in nine of ten, but about one magnetic run in fifty ended in another state."}, "notes": ["The moments are spins alone, and a site's is that within a sphere whose radius is about 0.4 of its atom's shortest bond.", "A label such as Ta3 counts that element's sites, in the structure's order.", "The values with spin–orbit coupling rest on a further run, with no atom moved and the spins started along c. All the others leave it out.", "The polarisation is averaged over about 0.1 eV.", "Moments that are too large can reverse the polarisation's sign, as they do in iron.", "r²SCAN puts the magnetic metals Cr, Fe and Co too low in energy beside many of their compounds, so one that has been made can seem unstable, most of all where that element is among its competing phases.", "In our tests r²SCAN made most magnetic metals' net moments too large, a few by over half. A weak moment can be several times too large, and even a large one may not be real."], "caution": "Some of these results are doubtful; see the notes after them.", "values": {"magnetic_order": "ferromagnetic", "kind_of_order_is_decided_in_this_method": false, "net_moment_μB_per_formula_unit": 0.76, "magnetisation_T": 0.063, "site_moments_μB": {"Ta3": -0.11, "Mn2": -0.09, "Fe": 1.41}, "spin_polarisation_at_fermi_level_percent": 50, "with_spin_orbit": {"sizes_of_spin_moments_μB": {"Fe": 1.41}, "net_spin_moment_μB_per_formula_unit": 0.76}, "without_it_on_the_same_k_points": {"sizes_of_spin_moments_μB": {"Fe": 1.39}, "net_spin_moment_μB_per_formula_unit": 0.74}, "list_of_orders": [{"order": "spins opposed in none of the Fe–Fe pairs at 3.05 Å and all at 15.21 Å", "energy_meV_per_magnetic_atom": -1.7}, {"order": "parallel spins", "energy_meV_per_magnetic_atom": 0}, {"order": "spins opposed in half of the Fe–Fe pairs at 3.05 Å and all at 15.21 Å", "energy_meV_per_magnetic_atom": 36}, {"order": "spins opposed in 1/4 of the Fe–Fe pairs at 3.05 Å and none at 15.21 Å", "energy_meV_per_magnetic_atom": 38}, {"order": "spins opposed in all of the Fe–Fe pairs at 3.05 Å and none at 15.21 Å", "energy_meV_per_magnetic_atom": 81}]}, "structure": {"cell": {"a": 3.049, "c": 15.209}, "sites": [["Ta", "1a", 0, 0, 0], ["Ta", "2g", 0, 0, 0.1999], ["Ta", "2g", 0, 0, 0.3995], ["Mn", "2h", 0.5, 0.5, 0.1001], ["Mn", "2h", 0.5, 0.5, 0.3003], ["Fe", "1d", 0.5, 0.5, 0.5]], "relaxed_in": "r²SCAN", "starting_structure": "a calculated one from the Alexandria database"}, "ground_state": {"method": "r²SCAN", "program": "dft", "energy_above_hull_meV_per_atom": 16}, "notes_on_the_results": {"notes": ["By their coarse meshes of k-points, the list's energies can be several meV off.", "The magnetic order is undecided, since the lowest states are too close to rank with confidence. One of them has opposed spins and no net moment, and the values are for another.", "This is the lowest state found from 20 collinear starts. The list's distances and energies, per Fe, are from rougher runs with fewer k-points, on the structure relaxed from parallel spins. With the full k-points, and relaxed only where that promised a gain, the best other state lies 0.1 meV per Fe higher. The list leaves out further states, from +78 up."]}}